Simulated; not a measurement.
{"formula": "Sr2Ti2O5", "space_group": "C2/m", "property": "Bader charges", "method": {"name": "r²SCAN+U (U = 1.4 eV on Ti), with Bader's analysis of the density", "program": "our DFT code", "known_error": "In our tests on over 100 crystals, our DFT code's and VASP's mean charges of an element differed by 0.01 e in the median, and by about 0.3 e at most, in perchlorates, where our DFT code's match a calculation with all the electrons."}, "notes": ["Sites are numbered by element in the order of the structure's list, and are given only where an element's atoms differ by 0.05 e or more.", "A Bader charge is not an oxidation state: in a salt it's usually smaller, and in an alloy it also counts how the atoms share the space.", "Our own script averages the atoms' charges, and gives any maximum of the density on a bond between two like atoms of a non-metal or metalloid to those atoms.", "Electrons between the atoms, as in an electride, count as an atom's unless the density has a maximum there.", "The remaining notes are on the crystal's structure and ground state.", "r²SCAN+U can choose the wrong magnetic order, or give one to a crystal that really has none.", "A U can give moments to a compound with one d electron that really has none, as it does the metal SrVO₃, and VO₂, whose ions really pair.", "With a U, an order of the d orbitals can distort a crystal far more than it really does."], "caution": "The crystal's structure or ground state is in some doubt; see the notes after the results.", "values": {"mean_charges_e": {"Sr": 1.57, "Ti": 1.91, "O": -1.39}, "charges_of_unlike_sites_e": {"Ti1": 2.22, "Ti2": 1.6}, "mean_basin_volumes_Å3": {"Sr": 16.5, "Ti": 10.9, "O": 13.5}}, "structure": {"cell": {"a": 7.885, "b": 15.683, "c": 5.588, "beta": 134.86}, "sites": [["Sr", "8j", 0.2493, 0.1322, 0.4963], ["Ti", "4e", 0.25, 0.25, 0], ["Ti", "4i", 0.2539, 0, 0.0188], ["O", "2a", 0, 0, 0], ["O", "2d", 0, 0.5, 0.5], ["O", "4g", 0, 0.2407, 0], ["O", "4h", 0, 0.2598, 0.5], ["O", "8j", 0.2481, 0.1204, 0.9518]], "relaxed_in": "r²SCAN+U (U = 1.4 eV on Ti)", "starting_structure": "a calculated one from the Open Quantum Materials Database"}, "ground_state": {"method": "r²SCAN+U", "program": "our DFT code", "energy_above_hull_meV_per_atom": 72, "magnetic_order": "antiferromagnetic"}, "notes_on_the_results": {"notes": ["The remaining notes are on the crystal's structure and ground state.", "The crystal's structure is within 0.1 Å of space group Imma.", "The crystal's relaxation began in space group Imma with 18 atoms in the primitive cell, and didn't keep that symmetry.", "The lowest calculated mixture of competing phases rests on the fitted energy of Ti, with which that metal's compounds are usually off by 0.1 eV for each of its atoms, and seldom by over 0.3. Alloys and other metal-rich compounds of Ti are left out in r²SCAN+U, and one of them might lower the mixture.", "The crystal comes out as a metal with its U, which suits insulators: a U favours moments, and an order of charges or orbitals that would open a gap can be missed."]}, "run_times": {"this_property": ["Our DFT code, r²SCAN+U single point with Bader charges (36 atoms, 200 k-points, spin-polarised): 2.2 min on 16 vCPUs (AMD EPYC)."]}}